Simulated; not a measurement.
{"formula": "CoFe(PO4)2", "space_group": "P2_1/m", "property": "magnetic ground state among collinear orders", "method": {"name": "r²SCAN+U (U = 2.3 eV on Co and 2.5 eV on Fe)", "program": "dft", "known_error": "On oxides and halides with a U in our tests, it told rightly whether a magnet has a net moment or is an antiferromagnet in 158 of 184, missed measured ordered moments by 0.3 μB on average, and gave an order to 10 of 11 that really have none. Its competing phases and elements may have used any of our builds. Put on one zero, their energies agreed within 0.13 meV per atom in nine of ten, but about one magnetic run in fifty ended in another state."}, "notes": ["The moments are spins alone, and a site's is that within a sphere whose radius is about 0.4 of its atom's shortest bond.", "A label such as O1 counts that element's sites, in the structure's order.", "In our tests on oxides, the gap in r²SCAN with a U missed measured ones by 0.5 eV on average, and was about as often too wide as too narrow."], "caution": "Some of these results are doubtful; see the notes after them.", "structure": {"cell": {"a": 4.807, "b": 5.821, "c": 9.728, "beta": 91.1}, "sites": [["Co", "2e", 0.0424, 0.25, 0.2274], ["Fe", "2e", 0.4467, 0.25, 0.7289], ["P", "2e", 0.6033, 0.25, 0.4051], ["P", "2e", 0.8929, 0.25, 0.9078], ["O", "2e", 0.2019, 0.25, 0.883], ["O", "2e", 0.2896, 0.25, 0.3759], ["O", "2e", 0.656, 0.25, 0.5587], ["O", "2e", 0.8437, 0.25, 0.0632], ["O", "4f", 0.2604, 0.5449, 0.163], ["O", "4f", 0.2507, 0.544, 0.6671]], "relaxed_in": "r²SCAN+U (U = 2.3 eV on Co and 2.5 eV on Fe)", "starting_structure": "a calculated one from the Materials Project"}, "values": {"magnetic_order": "antiferromagnetic", "kind_of_order_is_decided_in_this_method": false, "net_moment_μB_per_formula_unit": 0.0, "site_moments_μB": {"Co": [2.97, -2.97], "Fe": [3.98, -3.98], "O1": [0.08, -0.08], "O2": [0.15, -0.15], "O3": [0.08, -0.08], "O4": [0.15, -0.15]}, "list_of_orders": [{"order": "the ground state's order (spins opposed in all of the Co–Fe pairs at 3.78 Å, none of the Co–Co pairs at 4.82 Å, none of the Co–Fe pairs at 5.21 Å and all at 5.25 Å)", "energy_meV_per_magnetic_atom": -45}, {"order": "Co opposed to Fe (spins opposed in all of the Co–Fe pairs at 3.78 Å, none of the Co–Co pairs at 4.82 Å, all of the Co–Fe pairs at 5.21 Å and all at 5.25 Å)", "energy_meV_per_magnetic_atom": -43}, {"order": "spins opposed in all of the Co–Fe pairs at 3.78 Å, none of the Co–Co pairs at 4.82 Å, none of the Co–Fe pairs at 5.21 Å and none at 5.25 Å", "energy_meV_per_magnetic_atom": -42}, {"order": "parallel spins", "energy_meV_per_magnetic_atom": 0}]}, "ground_state": {"method": "r²SCAN+U", "program": "dft", "energy_above_hull_meV_per_atom": 31}, "notes_on_the_results": {"notes": ["By their coarse meshes of k-points, the list's energies can be several meV off.", "Spins are opposed in all of the Co–Fe pairs at 3.77 Å and in all at 3.83 Å.", "This is the lowest state found from 27 collinear starts. The list's distances and energies, per Co or Fe atom, are from rougher runs with fewer k-points, on the structure relaxed from parallel spins. With the two compared states relaxed and with the full k-points, this state lies 46 meV per Co or Fe atom below parallel spins. The list leaves out further states, from −41 up.", "The electrons with a U may settle in several states, and this is the lowest that a search found in this cell."]}}